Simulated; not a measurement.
{"series": "P atoms through openings in monolayer 1H-MoS₂", "what_changes": "the opening", "about": "These values are gathered from the members' own records, and the series may have further members that aren't given here. A pair of members is compared in the methods that have both. The methods disagree on it if two put it in opposite orders, each by more than any stated margin, and it's otherwise too close to tell if one is within that margin. Signs are counted likewise. A percentage is null where the mean size is within the margin. Agreement between methods doesn't show that they're right.", "quantities": [{"quantity": "the barrier for one neutral atom to pass through, from where it lands on the upper face (0 where it falls into the opening; a low one can hide a deep trap, as it leaves out the energy to get away), in eV", "methods_and_checks": ["Plane-wave PAW DFT in VASP 6.6.1, on a neutral, free-standing sheet. r²SCAN+rVV10 (in TaS₂ and NbS₂, rev-vdW-DF2) relaxed the minima and paths, which the learned potential PET-MAD-S 1.6 proposed, and the other functionals are single points at its structures. Energies are static, with no zero-point terms. This kind missed its only measured barrier: r²SCAN+rVV10 gives 4.2 eV for H through flat graphene, four times the 1.0 eV that one lab infers for it (Sun et al., arXiv:1912.09220), perhaps of another process. H's binding to graphene is within 3% of a value inferred from its lifetime on graphite, and Si's bond in graphene's vacancy within 4% of its imaged length. Six of seven observed sites or moments are right. The exception is H on h-BN, which is seen on B in a thin film, and here rests unbonded. Nothing is checked for the chalcogenides, or for a barrier at a defect. The search can miss a lower path or minimum. Two random cases that were searched again, harder and from another seed, gave the same within 1 meV, which is too few to say how often. The cell's size is still untested for atoms. The other functionals are at the main one's lattice constant, so part of their spread is strain. In graphene and h-BN, RPBE gains about 0.8 eV for each Å by which the sheet's bonds lengthen in all, which can be most of a low barrier, and rev-vdW-DF2 a third of that. "], "members": [{"member": "O in place of one S of the upper face", "note": "A trap lies on the path, out of which the atom has to climb about 4.7 eV in r²SCAN+rVV10, more than the barrier from above. In r²SCAN+rVV10 the top lies 2.6 eV over the free atom, so a landed atom leaves the sheet more easily than it passes, unless leaving has as high a barrier, which wasn't calculated.", "r²SCAN+rVV10": 3.49, "HSE06+D3(BJ)": 3.45, "rev-vdW-DF2": 3.46, "RPBE+D3(0)": 3.4}, {"member": "no defect", "note": "In r²SCAN+rVV10 the top lies 2.4 eV over the free atom, so a landed atom leaves the sheet more easily than it passes, unless leaving has as high a barrier, which wasn't calculated.", "r²SCAN+rVV10": 3.15, "HSE06+D3(BJ)": 2.34, "rev-vdW-DF2": 3.02, "RPBE+D3(0)": 3.27}, {"member": "one S vacancy in the upper face", "note": "In r²SCAN+rVV10 the top lies 0.5 eV over the free atom, so a landed atom leaves the sheet more easily than it passes, unless leaving has as high a barrier, which wasn't calculated. In r²SCAN+rVV10 the cell's moment is 1 μB at the upper landing and 3 at the top, so the barrier assumes that the spin changes freely on the way.", "r²SCAN+rVV10": 4.97, "HSE06+D3(BJ)": 5.2, "rev-vdW-DF2": 4.81, "RPBE+D3(0)": 4.73}, {"member": "two S vacancies, one in each face and as close as they can be", "note": "In r²SCAN+rVV10 the top lies 2.5 eV under the free atom, so the barrier and any rate are only those of moving between two bound sites, and not of getting free. In r²SCAN+rVV10 the opening holds the atom 3.8 eV more tightly than the perfect sheet's face does, so getting away costs more than passing.", "r²SCAN+rVV10": 2.1, "HSE06+D3(BJ)": 1.93, "rev-vdW-DF2": 2.14, "RPBE+D3(0)": 2.14}], "agreement": {"margin": 0.1, "all methods": {"on_each_member's_sign": {"agree": 4, "disagree": 0}, "on_each_pair's_order": {"agree": 6, "disagree": 0}}, "HSE06+D3(BJ) against r²SCAN+rVV10": {"on_each_member's_sign": {"agree": 4, "disagree": 0}, "on_each_pair's_order": {"agree": 6, "disagree": 0}, "mean_difference": -0.197, "mean_absolute_difference_as_percent_of_the_mean_size": 9.1, "mean_absolute_difference_in_changes_between_members_as_percent_of_their_mean_size": 36.3}, "rev-vdW-DF2 against r²SCAN+rVV10": {"on_each_member's_sign": {"agree": 4, "disagree": 0}, "on_each_pair's_order": {"agree": 6, "disagree": 0}, "mean_difference": -0.07, "mean_absolute_difference_as_percent_of_the_mean_size": 2.6, "mean_absolute_difference_in_changes_between_members_as_percent_of_their_mean_size": 7.8}, "RPBE+D3(0) against r²SCAN+rVV10": {"on_each_member's_sign": {"agree": 4, "disagree": 0}, "on_each_pair's_order": {"agree": 6, "disagree": 0}, "mean_difference": -0.0425, "mean_absolute_difference_as_percent_of_the_mean_size": 3.6, "mean_absolute_difference_in_changes_between_members_as_percent_of_their_mean_size": 13.5}}}, {"quantity": "the atom's binding energy in the deepest minimum that was found at the opening with the sheet's atoms in their places, from the free atom (positive where it binds), in eV", "methods_and_checks": ["Plane-wave PAW DFT in VASP 6.6.1, on a neutral, free-standing sheet. r²SCAN+rVV10 (in TaS₂ and NbS₂, rev-vdW-DF2) relaxed the minima and paths, which the learned potential PET-MAD-S 1.6 proposed, and the other functionals are single points at its structures. Energies are static, with no zero-point terms. This kind missed its only measured barrier: r²SCAN+rVV10 gives 4.2 eV for H through flat graphene, four times the 1.0 eV that one lab infers for it (Sun et al., arXiv:1912.09220), perhaps of another process. H's binding to graphene is within 3% of a value inferred from its lifetime on graphite, and Si's bond in graphene's vacancy within 4% of its imaged length. Six of seven observed sites or moments are right. The exception is H on h-BN, which is seen on B in a thin film, and here rests unbonded. Nothing is checked for the chalcogenides, or for a barrier at a defect. The search can miss a lower path or minimum. Two random cases that were searched again, harder and from another seed, gave the same within 1 meV, which is too few to say how often. The cell's size is still untested for atoms. The other functionals are at the main one's lattice constant, so part of their spread is strain. In graphene and h-BN, RPBE gains about 0.8 eV for each Å by which the sheet's bonds lengthen in all, which can be most of a low barrier, and rev-vdW-DF2 a third of that. "], "members": [{"member": "O in place of one S of the upper face", "note": "In r²SCAN+rVV10 a minimum with an atom of the sheet out of its place lies 1.76 eV deeper.", "r²SCAN+rVV10": 0.89, "HSE06+D3(BJ)": 1.38, "rev-vdW-DF2": 1.13, "RPBE+D3(0)": 0.81}, {"member": "no defect", "note": "In r²SCAN+rVV10 a minimum with an atom of the sheet out of its place lies 1.35 eV deeper.", "r²SCAN+rVV10": 0.79, "HSE06+D3(BJ)": 0.88, "rev-vdW-DF2": 0.95, "RPBE+D3(0)": 0.87}, {"member": "one S vacancy in the upper face", "r²SCAN+rVV10": 4.46, "HSE06+D3(BJ)": 5.0, "rev-vdW-DF2": 4.57, "RPBE+D3(0)": 4.25}, {"member": "two S vacancies, one in each face and as close as they can be", "r²SCAN+rVV10": 4.58, "HSE06+D3(BJ)": 5.23, "rev-vdW-DF2": 4.64, "RPBE+D3(0)": 4.31}], "agreement": {"margin": 0.1, "all methods": {"on_each_member's_sign": {"agree": 4, "disagree": 0}, "on_each_pair's_order": {"agree": 4, "disagree": 0, "too_close_to_tell": 2}}, "HSE06+D3(BJ) against r²SCAN+rVV10": {"on_each_member's_sign": {"agree": 4, "disagree": 0}, "on_each_pair's_order": {"agree": 5, "disagree": 0, "too_close_to_tell": 1}, "mean_difference": 0.443, "mean_absolute_difference_as_percent_of_the_mean_size": 16.5, "mean_absolute_difference_in_changes_between_members_as_percent_of_their_mean_size": 11.6}, "rev-vdW-DF2 against r²SCAN+rVV10": {"on_each_member's_sign": {"agree": 4, "disagree": 0}, "on_each_pair's_order": {"agree": 4, "disagree": 0, "too_close_to_tell": 2}, "mean_difference": 0.142, "mean_absolute_difference_as_percent_of_the_mean_size": 5.3, "mean_absolute_difference_in_changes_between_members_as_percent_of_their_mean_size": 3.9}, "RPBE+D3(0) against r²SCAN+rVV10": {"on_each_member's_sign": {"agree": 4, "disagree": 0}, "on_each_pair's_order": {"agree": 4, "disagree": 0, "too_close_to_tell": 2}, "mean_difference": -0.12, "mean_absolute_difference_as_percent_of_the_mean_size": 6.0, "mean_absolute_difference_in_changes_between_members_as_percent_of_their_mean_size": 7.9}}}]}